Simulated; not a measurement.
{"formula": "C16H22N10O10", "space_group": "P-1", "property": "band gap", "method": {"name": "HSE06, without phonons or spin–orbit coupling, but for the values that name the coupling", "program": "dft", "known_error": ""}, "notes": ["Coordinates of k are in the reciprocal axes of the conventional cell."], "values": {"band_gap_eV": 3.87, "gap_type": "indirect, but nearly direct", "valence_top_at": "Γ", "conduction_bottom_at": "zone-boundary point k = (0, 0.5, 0.5)", "least_direct_gap_eV": 3.9, "least_direct_gap_at": "zone-boundary point k = (0, 0.5, 0.5)", "band_gap_with_spin_orbit_eV": 3.87}, "structure": {"cell": {"a": 5.888, "b": 7.645, "c": 12.126, "alpha": 71.83, "beta": 81.51, "gamma": 86.11}, "sites": [["C", "2i", 0.1871, 0.3401, 0.4645], ["C", "2i", 0.2351, 0.2558, 0.0529], ["C", "2i", 0.2478, 0.6615, 0.4709], ["C", "2i", 0.2455, 0.1166, 0.0014], ["C", "2i", 0.2572, 0.4365, 0.9803], ["C", "2i", 0.2767, 0.1544, 0.8806], ["C", "2i", 0.2865, 0.4726, 0.8608], ["C", "2i", 0.2929, 0.0129, 0.8196], ["H", "2i", 0.1594, 0.0344, 0.7628], ["H", "2i", 0.2095, 0.2245, 0.1473], ["H", "2i", 0.2301, -0.026, 0.0548], ["H", "2i", 0.2312, 0.313, 0.5528], ["H", "2i", 0.2501, 0.5497, 0.0166], ["H", "2i", 0.2761, 0.8769, 0.8841], ["H", "2i", 0.3085, 0.2699, 0.4148], ["H", "2i", 0.3044, 0.6083, 0.7976], ["H", "2i", 0.3412, 0.7772, 0.4087], ["H", "2i", 0.3504, 0.5856, 0.5392], ["H", "2i", 0.4576, 0.0192, 0.7637], ["O", "2i", 0.0924, 0.1019, 0.3542], ["O", "2i", 0.1821, 0.4923, 0.241], ["O", "2i", 0.1941, 0.7733, 0.2469], ["O", "2i", 0.2765, 0.8662, 0.5965], ["O", "2i", 0.3218, 0.3739, 0.6986], ["N", "2i", 0.0379, 0.7304, 0.5282], ["N", "2i", 0.074, 0.8354, 0.5952], ["N", "2i", 0.1907, 0.5391, 0.4112], ["N", "2i", 0.1902, 0.6065, 0.2919], ["N", "2i", 0.295, 0.3341, 0.8121]], "relaxed_in": "r²SCAN+rVV10", "starting_structure": "a measured one from the Crystallography Open Database"}, "ground_state": {"method": "r²SCAN+rVV10", "program": "dft", "energy_above_hull_meV_per_atom": 510, "band_gap_eV": 2.89, "magnetic_order": "none"}, "notes_on_the_results": {"notes": ["Spin–orbit coupling doesn't change the gap in r²SCAN on this structure, and so is taken not to change HSE06's."]}, "run_times": {"this_property": ["HSE06 single point with band energies (58 atoms, 24 k-points, bands at 5 k-points): 29 s on 32 vCPUs (Intel Xeon).", "r²SCAN single point, 2 runs (58 atoms): 7 s (24 k-points) and 28 s (84 k-points) on 16 vCPUs (Intel Xeon).", "r²SCAN single point with band energies, 3 runs (58 atoms, 24 k-points): from 16 s (bands at 69 k-points) to 20 s (bands at 15 k-points) on 16 vCPUs, summing to 53 s.", "r²SCAN+SOC single point with band energies (58 atoms, 24 k-points, with a search for the band edges over many further k-points): 28 s on 16 vCPUs (Intel Xeon).", "Together these used 46 vCPU-minutes.", "Of these, the runs added for a study of the band edges with spin–orbit coupling (methods run: r²SCAN, r²SCAN+SOC) used 31 vCPU-minutes.", "A calculation may also rest on runs that weren't added for it."]}}